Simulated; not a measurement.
{"fragment": "H", "formula": "H", "covered_by": "CH3*, 7 in the cell, or 7.7 a nm²", "face": "CoAl(110)", "about": "Part of a network of reactions for the thermal atomic layer deposition of CoAl on itself. The slab was cut from the crystal at rev-vdW-DF2's lattice (a = 2.839 Å), and is 6.2 Å thick, with its lowest 50% of atoms held and Al and Co outermost. It's the face that NiAl and RhAl have lowest in rev-vdW-DF2, and its surface energy is 5% above that of CoAl's own lowest, (210), at the middle of the film's range of chemical potentials. In rev-vdW-DF2's tests of this slab with Cl, CO and an adatom, a finer k-mesh than the energies' moved an energy of adsorption by up to 0.02 eV (0.8%), a wider cell (where the site was the same) by 0.006 eV (0.3%), and more held layers by 0.04 eV (1.9%), where the percentages are of those energies' mean size. The clean slab has no moment in rev-vdW-DF2, but r²SCAN+rVV10 has a magnetic state that is 41 meV an atom lower, which isn't used.", "method": "Plane-wave PAW DFT in our DFT code. rev-vdW-DF2 made the structures and vibrations, from starts that learned potentials proposed, and r²SCAN+rVV10, optB88-vdW and RPBE are single points on those structures. optB88-vdW is close kin to rev-vdW-DF2, so their agreement shows little. RPBE has no dispersion, so it binds large fragments too weakly, to the slab and to each other. A star marks what is adsorbed. Energies are electronic, with no zero-point energy unless they say so. PET-MAD ran with D3 dispersion. The slab is Al32Co32, with its lowest 32 atoms held, in a cell of 0.91 nm² by 22.5 Å, with a dipole correction. Its k-mesh is 2×2 shifted for structures and 3×3 shifted for energies, which are extrapolated from a Gaussian smearing of 0.2 eV. Each energy had a search for lower electronic states. rev-vdW-DF2's also tested for a magnet, and the other methods have spin only where it found one. In a bond or a structure the slab's atoms are marked (s) and the layer's (l), and z is from the slab's highest atom under the layer alone. Atoms count as bonded within 1.22 times the sum of their covalent radii plus 0.1 Å, and hollows of different stacking aren't told apart. Wavenumbers are with the slab held still, so by the reduced mass the stretch of a bond to one of its atoms is too low, by up to about half where that atom is much the lighter. The layer is held still too, so the stretch of a heavy atom's bond to one of its light atoms can be several times too low. The layer's copies are spectators, and whatever the equation names is added to them. Every structure has that same count, which stay whole on the slab but are arranged anew, and its energy is taken against the layer alone, as its own search arranged it, which needn't be the lowest way. What is added can squeeze the spectators into the rest of a small cell, which can cost more than on a wide face at this coverage. Only a metal atom that is added, bare or in a complex, may bond to spectators, and not if one of its ligands is their like. Any other bond to one counts as another species, and so as another step. Whether such a layer would form, or last at a process's temperature, isn't tested here.", "the_layer_alone_in_rev-vdW-DF2": {"copies_by_their_bonds": {"C to 1 Al and 1 Co": 4, "C to 1 Co": 2, "C to 1 Al and 2 Co": 1}}, "known_errors": ["Against 9 binding energies of H, O and small molecules on Ru, Rh and Ir, derived from measurements, the mean absolute error was 0.33 eV (29% of the mean size) in rev-vdW-DF2, 0.49 (43%) in r²SCAN+rVV10, 0.33 (29%) in optB88-vdW and 0.29 (25%) in RPBE. In rev-vdW-DF2, all of them were too strong. RPBE's error is mostly that of NH₃ and two alkanes, which it binds too weakly or not at all. In rev-vdW-DF2, 7 differences between them of over 0.2 eV (0.61 on average) were 25% off, and 100% had the right sign. So rev-vdW-DF2 missed our pass mark (0.2 eV and 25%, with differences under 50% off and 85% right in sign). Trends between faces are barely tested. No measured case had a halogen, a precursor or a large ligand, or was on Mo or a compound.", "That check is of clean faces. Among spectators only two values were checked, water's binding among O on Ru and CO's barrier to burning among O on Rh (with 0.44 of a layer, against the measured 0.5), and the mean absolute error was 0.18 eV (20% of the mean size) in rev-vdW-DF2, 0.33 (37%) in r²SCAN+rVV10, 0.18 (21%) in optB88-vdW and 0.27 (30%) in RPBE. These are too few for a pass.", "A lower arrangement may exist. A fragment that is no step's reactant has seldom had such a start.", "Of 161 random states and tops on covered faces, a search twice as long from another seed found one lower by over 0.1 eV for 29 (18%), by 1.12 eV at most, and only a higher one for 25. It found one for 1 of the 2 that had none.", "In 14 random cases with no spin in the narrower cells, VASP's r²SCAN+rVV10 gave the saddles' heights over their two ends within 0.008 eV of this program's on average (1.0% of their mean size), and 0.04 eV at worst."], "search": "The learned potential PET-MAD relaxed 72 starts, and then 32 changes to the lowest. Some were set aside, as a spectator broke up (8 starts); a spectator rose out of contact with the slab (4 starts); it bonded to a spectator (1 start). Another learned potential relaxed the lowest again. DFT relaxed 5 of the proposed structures.", "reaction": "0.5 H2(g) → H*", "its_energy_eV": {"covered": {"rev-vdW-DF2": -0.46, "r²SCAN+rVV10": -0.62, "optB88-vdW": -0.42, "RPBE": -0.31, "range": "0.31 eV, 69% of their mean size (0.20 eV without RPBE)", "signs": "agree"}, "clean": {"rev-vdW-DF2": -0.74, "r²SCAN+rVV10": -0.85, "optB88-vdW": -0.68, "RPBE": -0.6}}, "rise_from_the_clean_face_eV": {"rev-vdW-DF2": 0.27, "r²SCAN+rVV10": 0.23, "optB88-vdW": 0.26, "RPBE": 0.29, "range": "0.06 eV, 23% of their mean size (0.04 eV without RPBE)", "signs": "agree"}, "in_rev-vdW-DF2": {"bonded": "H to 1 Al and 2 Co", "bonded_on_the_clean_face": "H to 2 Co", "bonds_to_the_slab_Å": {"H1–Co(s)": [1.67, 1.7], "H1–Al(s)": [1.86]}, "bader_charge_e": -0.47, "work_function_eV": {"the_layer_alone": 4.26, "with_it": 4.2}, "wavenumbers_cm-1": "798 1117 1236", "to_the_nearest_spectators_Å": ["H1–C(l) 2.35", "H1–C(l) 2.51", "H1–H(l) 2.60"], "structure_Å": "H1 0.00 0.00 0.73; Al(s) 1.39 -0.94 -0.07; Co(s) -1.18 -0.91 -0.02; Co(s) 0.59 1.44 0.06; C(l) 0.71 1.79 2.07; C(l) -2.02 -0.92 1.90; H(l) 1.34 -1.70 2.16"}, "run_times": ["a search for a fragment's layers with the learned potential PET-MAD (116 atoms): 4,839 s on 16 vCPUs (AMD EPYC).", "anneals by molecular dynamics, and relaxations with a learned potential, and not DFT (92 atoms): 87 s on one shared H100.", "relaxations with a learned potential, and not DFT, 2 runs (92 to 93 atoms): 2 to 3 s each on one shared H100.", "rev-vdW-DF2 relaxation of a slab in our DFT code, 10 runs (92 to 93 atoms): 52 to 114 s each on 16 vCPUs (AMD EPYC, Intel Xeon).", "rev-vdW-DF2 single point on a slab in our DFT code, with a search for lower electronic states, 3 runs (92 to 93 atoms): 17 to 894 s each on 16 vCPUs (AMD EPYC).", "a search for a fragment's poses with the learned potential PET-MAD (65 atoms): 48 s on 16 vCPUs (AMD EPYC).", "a search for a fragment's poses among spectators with the learned potential PET-MAD (93 atoms): 370 s on 16 vCPUs (Intel Xeon).", "r²SCAN+rVV10 single point on a slab in our DFT code, with a search for lower electronic states, 2 runs (92 to 93 atoms): 79 to 101 s each on 16 vCPUs (AMD EPYC).", "optB88-vdW single point on a slab in our DFT code, with a search for lower electronic states, 2 runs (92 to 93 atoms): 33 to 39 s each on 16 vCPUs (AMD EPYC).", "RPBE single point on a slab in our DFT code, with a search for lower electronic states, 2 runs (92 to 93 atoms): 22 to 32 s each on 16 vCPUs (AMD EPYC).", "rev-vdW-DF2 force constants of an adsorbate by finite differences in our DFT code (93 atoms): 146 s on 16 vCPUs (Intel Xeon)."]}